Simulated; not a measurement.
{"formula": "Bi5Ru2O12", "space_group": "C2/m", "property": "altermagnetism and spin splitting", "method": {"name": "r²SCAN", "program": "dft", "known_error": "Its classing of a given order agreed with a second analysis for all 137 antiferromagnets in our tests, so it is as sure as the calculated order and structure."}, "notes": ["These values belong to the calculated collinear order, which may well not be the real one, and another order would have others.", "The values leave out spin–orbit coupling.", "The remaining notes are on the crystal's structure and ground state.", "The ground state's band edges weren't searched for again with spin–orbit coupling, so its gap with that may be too wide. The ground state's two gaps alone don't show whether spin–orbit coupling has inverted the bands.", "The magnetic orders were compared without spin–orbit coupling, which is strong on Ru, and can change which is lowest.", "r²SCAN can choose the wrong magnetic order, or give one to a crystal that really has none."], "caution": "The crystal's structure or ground state is in some doubt; see the notes after the results.", "structure": {"cell": {"a": 12.797, "b": 5.94, "c": 7.562, "beta": 107.76}, "sites": [["Bi", "2a", 0, 0, 0], ["Bi", "4i", 0.3051, 0, 0.1466], ["Bi", "4i", 0.3063, 0, 0.6701], ["Ru", "4h", 0, 0.2359, 0.5], ["O", "4i", -0.0025, 0, 0.6851], ["O", "4i", 0.4988, 0, 0.6689], ["O", "8j", 0.1542, 0.2509, 0.0813], ["O", "8j", 0.1596, 0.2522, 0.5887]], "relaxed_in": "r²SCAN", "starting_structure": "a calculated one from the Alexandria database"}, "values": {"is_altermagnet": false, "largest_spin_moment_within_a_sphere_μB": 1.24}, "ground_state": {"method": "r²SCAN", "program": "dft", "energy_above_hull_meV_per_atom": 22, "magnetic_order": "antiferromagnetic"}, "notes_on_the_results": {"notes": ["In the calculated order, spins are parallel out to 2.80 Å, and opposed in all of the Ru–Ru pairs at 3.14 Å. The real crystal's pattern can be another.", "It isn't an altermagnet, since a translation takes one spin's atoms to the other's, which makes the two spins' bands the same at every k-point. None of the orders that were searched is one.", "The remaining notes are on the crystal's structure and ground state.", "Without a U, the gap in r²SCAN of a compound with moments on an open d shell can be several times too narrow."]}}